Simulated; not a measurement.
{"formula": "Hg(NO3)I", "space_group": "Pnma", "property": "effective masses", "method": {"name": "r²SCAN+rVV10 without spin–orbit coupling or phonons, as the bare bands' conductivity masses, averaged over each edge's carriers at 300 K", "program": "The DFT code and BoltzTraP2 26.3.1", "known_error": "We have no test on bands as narrow as its holes', whose masses depend strongly on the functional, and whose real carriers often hop as small polarons, while in our tests the electrons' masses of 12 semiconductors were 8% off HSE06's."}, "notes": ["The layers lie in the ab plane.", "A carrier's mass is the harmonic mean over directions.", "The distance to the next band is the least at one k-point, among the states within 0.1 eV of the edge.", "Spin–orbit coupling on its heavy atoms can change the masses markedly.", "Coordinates of k are in the reciprocal axes of the conventional cell.", "The remaining notes are on the crystal's structure and ground state.", "The gap in r²SCAN+rVV10 is typically 20 to 30% too narrow, by our tests."], "caution": "Some of these results are doubtful; see the notes after them.", "values": {"electron_mass_mₑ": 1.1, "electron_masses_by_direction_mₑ": {"along b": 0.97, "along a": 1.0, "along c": 1.3}, "electron_mass_within_layers_mₑ": 1.0, "electron_density_of_states_mass_mₑ": 1.7, "effective_density_of_conduction_states_at_300_K_per_cm3": 5.4e+19, "conduction_bottom_at": "near k = (0.3, 0, 0)", "distance_to_the_next_conduction_band_eV": 0.07, "hole_mass_mₑ": 6.4, "hole_masses_by_direction_mₑ": {"along b": 3.6, "along a": 10, "along c": 11}, "hole_mass_within_layers_mₑ": 5.3, "hole_density_of_states_mass_mₑ": 9.9, "effective_density_of_valence_states_at_300_K_per_cm3": 7.8e+20, "valence_top_at": "zone-boundary point k = (0, 0.5, 0.5)", "distance_to_the_next_valence_band_eV": 0.0}, "structure": {"cell": {"a": 7.268, "b": 5.248, "c": 12.547}, "sites": [["Hg", "4c", 0.0949, 0.25, 0.2351], ["N", "4c", 0.071, 0.25, 0.845], ["I", "4c", 0.3727, 0.25, 0.0932], ["O", "4c", 0.4376, 0.25, 0.72], ["O", "8d", 0.1354, 0.0423, 0.8765]], "relaxed_in": "r²SCAN+rVV10", "starting_structure": "a calculated one from the Materials Project"}, "ground_state": {"method": "r²SCAN+rVV10", "program": "dft", "energy_above_hull_meV_per_atom": 0, "magnetic_order": "none"}, "notes_on_the_results": {"notes": ["Two bands meet at the valence top.", "HSE06 puts the valence top at Γ, so the holes' masses may differ from these."]}, "run_times": {"this_property": ["r²SCAN+rVV10 single point with band energies, 6 runs (24 atoms, 24 k-points): from 11 s (bands at 30 k-points) to 44 s (bands at 320 k-points) on 16 vCPUs (AMD EPYC), summing to 3.1 min.", "r²SCAN+rVV10 single point with band energies (24 atoms, 24 k-points, bands at 2 k-points): 20 s on 4 vCPUs (AMD EPYC).", "BoltzTraP2, band interpolation and Boltzmann transport (24 atoms, 12 bands, 564 irreducible k-points): 16 s on 4 vCPUs (AMD EPYC).", "Together these used 52 vCPU-minutes."]}}